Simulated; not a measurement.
{"molecule": "LaMe2", "what": "The cross section and rate for the ionisation of dimethyllanthanum by electrons, with its polarisability, in the gas", "formula": "C2H6La", "ligands": {"Me": "methyl"}, "about": "Each species is calculated as one molecule in vacuum, in its lowest form found. Molecules are chosen to fill series, and some have never been made.", "series": ["The ions of MMe2, in the gas", "The ions of LaX2, in the gas", "The ions of LaMeₙ, in the gas"], "method": {"structure": "The lowest form found of the neutral, a doublet, from starts that the learned potential OrbMol-v2 proposed. It was relaxed in ωB97X-D3(BJ), in PySCF.", "cross_section": "The binary-encounter-Bethe (BEB) model of Kim and Rudd (Phys. Rev. A 50, 3954), a formula with no fitted constant, on the binding and kinetic energies of Hartree–Fock orbitals from PySCF 2.15.1. Those are in def2-TZVP. The level with the largest share (98%) of the orbital that ωB97X-D3(BJ)'s ion lacks is moved to ωB97M-V's vertical ionisation energy, as is any that lies above that, and the others keep Hartree–Fock's energies, which are often too deep. The rates depend strongly on those levels, so they're rougher than the peak. It's the total over all the ions that a collision gives, but leaves out excitation followed by autoionisation. Orbitals of like energies are listed together. Atoms beyond Ne have that basis uncontracted, and SBKJC core potentials, after Huo and Kim (Chem. Phys. Lett. 319, 576). Ionisation from those cores is left out.", "on_G₀W₀'s_levels": "The same sum, on ωB97X-D3(BJ)'s orbitals in that basis, with their binding energies from PySCF's G₀W₀ (density-fitted, by analytic continuation), and with no level moved. Each estimates a band of the photoelectron spectrum, without spin–orbit coupling, though beyond about 20 eV a real band often breaks up into satellites. Levels that DFT puts deeper than 40 eV only keep DFT's energies, and are marked so. A level's make-up is Löwdin's, in the free atoms' orbitals. Each spin has levels of its own, which only roughly stand for the ion's multiplets.", "dipole_and_polarisability": "ωB97M-V without its VV10 term, in PySCF, with all electrons in x2c-TZVPPall and diffuse functions. The polarisability is the electronic part alone, from the dipole in small static fields."}, "checks_against_measurements": ["On 1 measured peak cross section of a transition metal's compound, BEB on Hartree–Fock's levels is off by 0.30 Å² (2.0%), but that is too few to judge. BEB on G₀W₀'s levels is off by 9.7%.", "The rates, and the cross sections away from the peak, aren't checked.", "On 23 measured first photoelectron bands of transition metals' compounds (mostly closed shells), G₀W₀ is off by a mean of 0.25 eV (2.6%) and at most 0.7 eV, which passes the limit of 5% that was set beforehand. Their deeper levels aren't checked.", "On 16 measured polarisabilities (of hydrides, halides, three metallocenes and OsO4), ωB97M-V is off by a mean of 0.31 Å³ (3.6%), which passes the limit of 6% that was set beforehand, as do its trends. It had no case like this one, so this counts as unchecked."], "vertical_ionisation_energy_eV": {"ωB97M-V": 5.24, "PBE0-D3(BJ)": 5.35, "r²SCAN-D4": 5.34, "B2GP-PLYP-D3(BJ)": 5.34, "CCSD(T)": 5.34}, "Hartree–Fock_orbitals_[binding_eV,kinetic_eV,electrons]": [[5.3, 8.2, 1, "moved to the ionisation energy"], [9.2, 28.0, 4], [13.8, 24.4, 8], [23.6, 32.4, 4], [28.0, 24.0, 5], [28.4, 23.6, 1], [48.7, 17.1, 2], [303.7, 435.9, 4]], "BEB_cross_section_Å²": {"8 eV": 1.72, "10 eV": 2.84, "12 eV": 4.12, "15 eV": 5.88, "20 eV": 8.62, "30 eV": 11.6, "50 eV": 13.6, "70 eV": 13.5, "100 eV": 12.6, "200 eV": 9.41, "500 eV": 5.29, "1000 eV": 3.16}, "its_peak": {"eV": 58, "Å²": 13.7}, "BEB_rate_coefficient_for_Maxwellian_electrons_m³_per_s": {"kT = 2 eV": {"value": 3.9e-15, "with_the_methods'_highest_and_lowest_ionisation_energies": [3.6e-15, 3.9e-15]}, "kT = 3 eV": {"value": 1.4e-14, "with_the_methods'_highest_and_lowest_ionisation_energies": [1.3e-14, 1.4e-14]}, "kT = 5 eV": {"value": 4.5e-14, "with_the_methods'_highest_and_lowest_ionisation_energies": [4.4e-14, 4.5e-14]}, "kT = 10 eV": {"value": 1.4e-13, "with_the_methods'_highest_and_lowest_ionisation_energies": [1.4e-13, 1.4e-13]}}, "on_G₀W₀'s_levels": {"G₀W₀_levels_[binding_eV,kinetic_eV,electrons,make-up]": [[5.4, 10.2, 1, "61% La 6s, 33% La 5d"], [8.5, 28.5, 4, "69% C 2p"], [12.9, 24.9, 8, "57% C 2p, 38% H 1s"], [20.5, 33.3, 4, "48% C 2s, 41% H 1s"], [25.4, 24.0, 6, "95% La 5p"], [43.8, 17.3, 2, "97% La 5s", "DFT's"], [277.8, 435.5, 4, "99% C 1s", "DFT's"]], "BEB_cross_section_Å²": {"8 eV": 1.38, "10 eV": 2.82, "12 eV": 4.19, "15 eV": 6.42, "20 eV": 9.42, "30 eV": 12.9, "50 eV": 15.1, "70 eV": 15.0, "100 eV": 13.9, "200 eV": 10.3, "500 eV": 5.79, "1000 eV": 3.44}, "its_peak": {"eV": 57, "Å²": 15.2}, "BEB_rate_coefficient_for_Maxwellian_electrons_m³_per_s": {"kT = 2 eV": 3.5e-15, "kT = 3 eV": 1.3e-14, "kT = 5 eV": 4.7e-14, "kT = 10 eV": 1.6e-13}, "agreement": "Its first level, at 5.42 eV, is 3% above ωB97M-V's vertical ionisation energy. Its peak is 11% above that on Hartree–Fock's levels, and its rate at kT = 3 eV is 2% below theirs."}, "in_ωB97M-V": {"dipole_moment_D": 2.98, "mean_polarisability_Å³": 28.6}, "atoms_in_ωB97X-D3(BJ)_Å": "La 0.000 0.000 0.000; C 1.079 1.334 -1.798; H 0.783 0.995 -2.804; H 2.178 1.297 -1.774; H 0.808 2.401 -1.744; C 1.752 -1.089 1.386; H 1.695 -0.786 2.444; H 1.668 -2.188 1.377; H 2.777 -0.859 1.059", "run_times": ["ωB97X-D3(BJ) relaxations of a neutral species, with its vibrations, and its single points in four functionals and with spin–orbit coupling, and its ions at that structure, its Hartree–Fock orbitals and its dipole in small fields, in PySCF (9 atoms): 499 s on 4 vCPUs (AMD EPYC).", "ωB97X-D3(BJ) single points of a neutral and its cation, with the neutral's Hartree–Fock orbitals and G0W0 levels, in PySCF (9 atoms): 37 s on 4 vCPUs (AMD EPYC)."]}